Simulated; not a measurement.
{"formula": "Pd5AlSn", "space_group": "P4/mmm", "property": "Mössbauer parameters", "of": {"nucleus": "119Sn"}, "method": {"name": "r²SCAN", "program": "dft", "known_error": "In our tests its isomer shifts missed 27 measured ones by 0.12 mm/s on average, and its splittings were typically a quarter off, and too large for tin(II)."}, "notes": ["The parameters are for atoms at rest. Velocities are for the γ ray of 23.87 keV. The splitting has the sign of eQVzz, for the excited level's tabulated quadrupole moment Q of −132 mb (Stone, IAEA, INDC(NDS)-0833, 2021).", "The isomer shift is against CaSnO₃ or SnO₂, from the density at the nucleus by a straight line that is fitted to the measured shifts of 27 sites. How well it ranks similar crystals hasn't been tested.", "Spin–orbit coupling is left out, which can move the gradients at and beside Sn. In our tests it moved some heavy elements' by next to nothing, and Bi's in Bi₂Se₃ by over half."], "values": {"sites": {"Sn": {"isomer_shift_mm_per_s": 1.59, "quadrupole_splitting_mm_per_s": 0.25, "Vzz_1e21_V_per_m2": -3.07, "asymmetry": 0, "Vzz_axis": "along c"}}}, "structure": {"cell": {"a": 4.049, "c": 6.858}, "sites": [["Pd", "1a", 0, 0, 0], ["Pd", "4i", 0, 0.5, 0.2863], ["Al", "1b", 0, 0, 0.5], ["Sn", "1c", 0.5, 0.5, 0]], "relaxed_in": "r²SCAN", "starting_structure": "a calculated one from the Alexandria database"}, "ground_state": {"method": "r²SCAN", "program": "dft", "energy_above_hull_meV_per_atom": 79, "magnetic_order": "none"}, "notes_on_the_results": {"notes": ["By Löwdin's projections, Sn's valence shell holds 1.39 s and 2.52 p electrons, of which the p orbital along the axis of Vzz holds 0.87 electrons, and the two across it 0.82 each on average. These counts move charge from anions to cations, so they compare only between sites with like neighbours, and to about 0.03 electron. In our tests an imbalance of under 0.2 electron followed the gradient poorly. In a few test crystals an s electron was worth about +3.6 mm/s of shift, and a p electron −0.4."]}, "run_times": {"this_property": ["r²SCAN single point with electric field gradients (7 atoms, 3,468 k-points): 11 s on 16 vCPUs (AMD EPYC).", "r²SCAN single point with electric field gradients (7 atoms, 1,690 k-points): 42 s on 4 vCPUs (Intel Xeon).", "r²SCAN single point (7 atoms, 720 k-points): 21 s on 4 vCPUs (Intel Xeon).", "Together these used 7.1 vCPU-minutes."]}}